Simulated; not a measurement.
{"formula": "Hf3Rh2Pd", "space_group": "P4/mmm", "property": "Bader charges", "method": {"name": "r²SCAN, with Bader's analysis of the density", "program": "our DFT code", "known_error": "In our tests on over 100 crystals, our DFT code's and VASP's mean charges of an element differed by 0.01 e in the median, and by about 0.3 e at most, in perchlorates, where our DFT code's match a calculation with all the electrons."}, "notes": ["A Bader charge is not an oxidation state: in a salt it's usually smaller, and in an alloy it also counts how the atoms share the space.", "Our own script averages the atoms' charges, and gives any maximum of the density on a bond between two like atoms of a non-metal or metalloid to those atoms.", "Electrons between the atoms, as in an electride, count as an atom's unless the density has a maximum there.", "The values leave out spin–orbit coupling."], "values": {"mean_charges_e": {"Hf": 1.6, "Rh": -1.66, "Pd": -1.5}, "mean_basin_volumes_Å3": {"Hf": 13.6, "Rh": 21.3, "Pd": 21.6}}, "structure": {"cell": {"a": 3.235, "c": 10.052}, "sites": [["Hf", "1a", 0, 0, 0], ["Hf", "2g", 0, 0, 0.3268], ["Rh", "2h", 0.5, 0.5, 0.1616], ["Pd", "1d", 0.5, 0.5, 0.5]], "relaxed_in": "r²SCAN", "starting_structure": "a calculated one from the Alexandria database"}, "ground_state": {"method": "r²SCAN", "program": "our DFT code", "energy_above_hull_meV_per_atom": 73, "magnetic_order": "none"}, "run_times": {"this_property": ["Our DFT code, r²SCAN single point with Bader charges (6 atoms, 864 k-points): 23 s on 4 vCPUs (AMD EPYC)."]}}